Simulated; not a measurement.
{"formula": "NaCuPd2F8", "space_group": "P-1", "property": "refractive index and optical absorption", "method": {"name": "r²SCAN by independent particles, moved to HSE06's gap, without excitons, local fields, phonons or spin–orbit coupling", "program": "dft", "known_error": "We have no test on magnets, and in our tests on 54 other crystals with direct gaps over 1.2 eV, it missed the refractive index measured below the gap by 3% on average."}, "notes": ["The onsets share the error of HSE06's gap. In our tests on 44 magnetic insulators of 3d metals, HSE06 missed the measured gap, mostly an edge of absorption, by 0.7 eV on average, and was usually too wide.", "The remaining notes are on the crystal's structure and ground state.", "r²SCAN can choose the wrong magnetic order, or give one to a crystal that really has none."], "caution": "Some of these results are doubtful; see the notes after them.", "structure": {"cell": {"a": 4.673, "b": 4.806, "c": 6.971, "alpha": 84.02, "beta": 88.62, "gamma": 87.86}, "sites": [["Na", "1a", 0, 0, 0], ["Cu", "1b", 0, 0, 0.5], ["Pd", "2i", 0.4954, 0.4792, 0.2588], ["F", "2i", 0.1805, 0.8051, 0.7276], ["F", "2i", 0.1946, 0.7694, 0.2663], ["F", "2i", 0.3007, 0.265, 0.4848], ["F", "2i", 0.3305, 0.3166, 0.9682]], "relaxed_in": "r²SCAN", "starting_structure": "a calculated one from the Alexandria database"}, "values": {"refractive_index_at_long_wavelengths": 2.5, "electronic_permittivity": 6.24, "refractive_index_at_589_nm": 1.73, "refractive_index_at_589_nm_by_polarisation": {"at 45° from b": 1.4, "at 31° from c": 1.66, "at 40° from a": 2.29}, "birefringence_at_long_wavelengths": 1.147, "birefringence_at_589_nm": 0.888, "abbe_number": null, "onset_of_direct_absorption_at_1_per_μm_eV": 1.02, "onset_above_band_gap_eV": 0.03, "onset_of_direct_absorption_at_10_per_μm_eV": 1.02, "direct_absorption_at_589_nm_per_μm": 13, "efficiency_of_an_ideal_solar_cell_0.5_μm_thick_by_direct_absorption_percent": 30.2}, "ground_state": {"method": "r²SCAN", "program": "dft", "energy_above_hull_meV_per_atom": 54, "magnetic_order": "antiferromagnetic"}, "notes_on_the_results": {"notes": ["Every transition is moved up by 0.58 eV, which makes the least direct gap 1.02 eV, as in HSE06. The band gap in HSE06 is 1.00 eV, and without phonons nothing is absorbed between the two.", "The transition across r²SCAN's least direct gap is weak: its Kane energy 2|p|²/m is 0.07 eV, as a mean over polarisations. No transition at that point up to 3.0 eV higher has a mean Kane energy of 1 eV. But absorption is strong just above that gap, so the transition across the least direct gap doesn't describe the edge.", "The polarisations' onsets lie close together: their spread, from where one reaches 1 per μm to where all do, is 0.04 eV.", "Up to 8 eV, the mean ε₂, smoothed by 0.1 eV, has 6 peaks, of which the lowest in energy and the most prominent are 12 at 1.1 eV, 3.3 at 2.5 eV, 1.8 at 4.4 eV and 3.4 at 6.6 eV.", "Light of 589 nm lies above the direct gap, so the index there is the real part of a complex one, which we haven't tested and which can change fast with the wavelength. The mean index doesn't rise from 656 nm to 486, where it is 1.58 and 1.52, so it has no Abbe number.", "Sunlight (AM1.5G) offers 48.5 mA/cm² above the band gap of 1.00 eV, of which a film 500 nm thick on a mirror, with no reflection at its front, absorbs 46.5. With only the radiative loss of a perfect absorber with that gap, a film's efficiency would be 30.2%. That is as uncertain as the absorption near the edge.", "The shift exceeds the gap that it corrects, so the strength of the absorption near the edge is uncertain. Where that absorption is strong, the index is uncertain too, even at long wavelengths. In a magnet one shift for all transitions is crude, and those within an ion's own shell, which colour many such crystals, are missing.", "The remaining notes are on the crystal's structure and ground state.", "The crystal's relaxation began in space group C2/m with 12 atoms in the primitive cell, and didn't keep that symmetry.", "Without a U, the gap in r²SCAN of a compound with moments on an open d shell can be several times too narrow."]}, "run_times": {"this_property": ["HSE06 single point with band energies, 2 runs (24 atoms, 30 k-points, bands at 8 k-points, spin-polarised): 47 s to 3.4 min each on 16 vCPUs.", "PBEsol+U single point, 2 runs (24 atoms, 12 k-points, spin-polarised): 15 to 21 s each on 4 vCPUs (Intel Xeon).", "PBEsol+U search for the lowest filling of the orbitals (24 atoms, 12 k-points, spin-polarised, light settings): 2.1 min on 4 vCPUs (Intel Xeon).", "r²SCAN single point with independent-particle optics (24 atoms, 288 k-points, 144-point k-mesh for the optics, 209 bands, k·p interpolation between the k-points, spin-polarised): 5.7 min on 16 vCPUs (Intel Xeon).", "r²SCAN single point with independent-particle optics (24 atoms, 288 k-points, 1 k-point for the optics, 48 empty bands, spin-polarised): 3.1 min on 16 vCPUs (Intel Xeon).", "Together these used 3.6 vCPU-hours."]}}